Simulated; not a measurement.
{"formula": "Ca4Ag2ZnIn", "space_group": "R-3m", "property": "plasma frequency and Fermi velocity", "method": {"name": "r²SCAN", "program": "The DFT code and BoltzTraP2 26.3.1", "known_error": "In our tests on 28 metals, its plasma frequencies missed the measured ones by 13% in the median and were mostly too high, most of all in the magnets Fe and FeSn, at 1.7 and 2.6 times the measured."}, "notes": ["BoltzTraP2 interpolated the bands from 728 irreducible k-points. The sums over the Fermi surface are at 300 K, without spin–orbit coupling. The plasma frequency is Drude's, unscreened. All electrons are taken to have one mean free path λ, which isn't calculated. Correlations that make electrons heavier are left out."], "values": {"plasma_frequency_eV": 4.5, "rms_fermi_velocity_1e5_m_per_s": 6.49, "resistivity_times_mean_free_path_1e-16_ohm_m2": 17.3, "lowest_plasma_frequency_eV": 4.37, "highest_plasma_frequency_eV": 4.75, "resistivity_times_mean_free_path_along_best_axis_1e-16_ohm_m2": 16.4, "resistivity_times_mean_free_path_along_worst_axis_1e-16_ohm_m2": 17.9}, "structure": {"cell": {"a": 5.258, "c": 25.793}, "sites": [["Ca", "6c", 0, 0, 0.1225], ["Ca", "6c", 0, 0, 0.373], ["Ag", "6c", 0, 0, 0.2482], ["Zn", "3a", 0, 0, 0], ["In", "3b", 0, 0, 0.5]], "relaxed_in": "r²SCAN", "starting_structure": "a calculated one from the Alexandria database"}, "ground_state": {"method": "r²SCAN", "program": "dft", "energy_above_hull_meV_per_atom": 43, "magnetic_order": "none"}, "notes_on_the_results": {"notes": ["The plasma frequency is 4.37 eV in the ab plane and 4.75 along c, with a root mean square of 4.50. On their own k-mesh, these sums have 0.47 states per eV and atom at the Fermi level.", "The resistivity times λ is 17.9 × 10⁻¹⁶ Ω m² in the ab plane and 16.4 along c, with a harmonic mean of 17.3."]}, "run_times": {"this_property": ["r²SCAN single point with band energies (8 atoms, 256 k-points, bands at 48 k-points): 19 s on 4 vCPUs (AMD EPYC).", "r²SCAN single point with band energies, 6 runs (8 atoms, 256 k-points): from 11 s (bands at 320 k-points) to 18 s (bands at 728 k-points) on 16 vCPUs (AMD EPYC), summing to 81 s.", "BoltzTraP2, band interpolation and Boltzmann transport, 4 runs (8 atoms, 6 bands): from 6 s (48 irreducible k-points) to 10 s (728 irreducible k-points) on 4 vCPUs (AMD EPYC), summing to 30 s.", "Together these used 25 vCPU-minutes."]}}